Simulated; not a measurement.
{"formula": "La2Ir3AuSn4", "space_group": "P-4m2", "property": "electric field gradients and quadrupole couplings", "method": {"name": "r²SCAN", "program": "dft", "known_error": "These runs use's own PAW data, which differ from the ground state's."}, "notes": ["The gradients are for atoms at rest. Vzz is the tensor's principal value of largest size. A coupling is the size of eQVzz/h, for the isotope's tabulated quadrupole moment Q (Stone, IAEA, INDC(NDS)-0833, 2021). A site's number counts its element's sites in the structure's order.", "Spin–orbit coupling is left out, which can move the gradients at and beside Ir, Au and Sn. In our tests it moved some heavy elements' by next to nothing, and Bi's in Bi₂Se₃ by over half."], "values": {"sites": {"La": {"Vzz_1e21_V_per_m2": 6.22, "asymmetry": 0.49, "isotope": "139La", "quadrupole_coupling_size_MHz": 31.0, "highest_NQR_line_MHz": 6.48}, "Ir1": {"Vzz_1e21_V_per_m2": -7.72, "asymmetry": 0.0, "isotope": "191Ir", "quadrupole_coupling_size_MHz": 152, "highest_NQR_line_MHz": 76.1}, "Ir2": {"Vzz_1e21_V_per_m2": 2.14, "asymmetry": 0.16, "isotope": "191Ir", "quadrupole_coupling_size_MHz": 42.3, "highest_NQR_line_MHz": 21.2}, "Au": {"Vzz_1e21_V_per_m2": 6.43, "asymmetry": 0.0, "Vzz_axis": "along c", "isotope": "197Au", "quadrupole_coupling_size_MHz": 85.0, "highest_NQR_line_MHz": 42.5}, "Sn1": {"Vzz_1e21_V_per_m2": -6.98, "asymmetry": 0.0}, "Sn2": {"Vzz_1e21_V_per_m2": -7.13, "asymmetry": 0.0}, "Sn3": {"Vzz_1e21_V_per_m2": 9.34, "asymmetry": 0.47}}}, "structure": {"cell": {"a": 4.578, "c": 10.762}, "sites": [["La", "2g", 0, 0.5, 0.254], ["Ir", "1a", 0, 0, 0], ["Ir", "2g", 0, 0.5, 0.6273], ["Au", "1b", 0.5, 0.5, 0], ["Sn", "1c", 0.5, 0.5, 0.5], ["Sn", "1d", 0, 0, 0.5], ["Sn", "2g", 0, 0.5, 0.8665]], "relaxed_in": "r²SCAN", "starting_structure": "a calculated one from the Alexandria database"}, "ground_state": {"method": "r²SCAN", "program": "dft", "energy_above_hull_meV_per_atom": 47, "magnetic_order": "none"}, "notes_on_the_results": {"notes": ["By Löwdin's projections in the DFT code, Au's d orbitals hold 9.62 electrons, and dxy + dx²−y² − (dxz + dyz)/2 − dz² is +0.02, with z along the axis of Vzz. These counts move charge from anions to cations, so they compare only between sites with like neighbours, and to about 0.03 electron. A positive imbalance makes Vzz more positive, but uneven p orbitals, which aren't counted, often outweigh it.", "The gradient at Au is less sure than the known error says. Those of linear gold(I) were 11 to 38% too small, and those of square-planar gold(III) up to 1.9 mm/s off, most of all where the measured one is near zero.", "The gradient at Ir1 and Ir2 is less sure than the known error says.", "At La, Ir1, Ir2, Sn1, Sn2 and Sn3, a coarser mesh of k-points may change the gradient by up to a quarter, or by 0.04 × 10²¹ V/m² where it is small."]}, "run_times": {"this_property": ["r²SCAN single point with electric field gradients (10 atoms, 1,690 k-points): 2.0 min on 4 vCPUs (Intel Xeon).", "r²SCAN single point with electric field gradients on a coarser k-mesh as a check (10 atoms, 784 k-points): 62 s on 4 vCPUs (Intel Xeon).", "r²SCAN single point (10 atoms, 384 k-points, spin-polarised): 69 s on 16 vCPUs (AMD EPYC).", "Together these used 30 vCPU-minutes."]}}